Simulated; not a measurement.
{"formula": "Ru2NbSn", "space_group": "I4/mmm", "property": "magnetic ground state among collinear orders", "method": {"name": "r²SCAN", "program": "dft", "known_error": "On metals with no moment on V to Ni or in an f shell in our tests, it told rightly whether a magnet has a net moment or is an antiferromagnet in 4 of 7, gave moments to 7 of 18 that have no magnetic order, and made weak magnets' moments several times too large. Its competing phases and elements may have used one too. Put on one zero, their energies agreed within 0.13 meV per atom in nine of ten, but about one magnetic run in fifty ended in another state."}, "notes": ["The values leave out spin–orbit coupling."], "values": {"magnetic_order": "none", "kind_of_order_is_decided_in_this_method": true, "net_moment_μB_per_formula_unit": 0.0}, "structure": {"cell": {"a": 4.299, "c": 6.94}, "sites": [["Ru", "4d", 0, 0.5, 0.25], ["Nb", "2a", 0, 0, 0], ["Sn", "2b", 0, 0, 0.5]], "relaxed_in": "r²SCAN", "starting_structure": "a calculated one from the Open Quantum Materials Database"}, "ground_state": {"method": "r²SCAN", "program": "dft", "energy_above_hull_meV_per_atom": 21}, "notes_on_the_results": {"notes": ["No lower state came from starting with parallel or opposed spins. The first, coarse run had moments, which died in the relaxation."]}}